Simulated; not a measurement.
{"fragment": "CH3C(CH)CH", "formula": "C4H5", "face": "hexagonal MoSi₂(10-11)", "about": "Part of a network of reactions for the thermal atomic layer deposition of MoSi2 on itself. The slab was cut from the crystal at rev-vdW-DF2's lattice (a = 4.612, c = 6.600 Å), and is 6.8 Å thick, with its lowest 45% of atoms held and Si outermost. In rev-vdW-DF2 it had the lowest surface energy, by only 0.7%, of 24 endings of 6 low-index faces that aren't polar, each in its smallest cell, at chemical potentials midway between those of the film's equilibria with its two neighbouring solids. In rev-vdW-DF2's tests of this slab with Cl, CO and an adatom, a finer k-mesh than the energies' moved an energy of adsorption by up to 0.02 eV (1.5%), a wider cell (where the site was the same) by 0.02 eV (1.3%), and more held layers by 0.03 eV (2.0%), where the percentages are of those energies' mean size. The solid MoSi2 of a cycle's reactions is the usual form, against which this one's static energy is +0.028 eV an atom in rev-vdW-DF2. The film is taken to be this form of the crystal, though it may grow in another, or be amorphous.", "method": "Plane-wave PAW DFT. rev-vdW-DF2 made the structures and vibrations, from starts that learned potentials proposed, and r²SCAN+rVV10, optB88-vdW and RPBE are single points on those structures. optB88-vdW is close kin to rev-vdW-DF2, so their agreement shows little, and RPBE has no dispersion, so it binds large fragments too weakly. A star marks what is adsorbed. Each fragment is alone in its cell on a clean face, where a film that grows is crowded and rough. Energies are electronic, with no zero-point energy unless they say so. The slab is Mo18Si42, with its lowest 27 atoms held, in a cell of 1.07 nm² by 22.5 Å, with a dipole correction. Its k-mesh is 2×2 shifted for structures and 3×3 for energies, which are extrapolated from a Gaussian smearing of 0.2 eV. Each energy had a search for lower electronic states. rev-vdW-DF2's also tested for a magnet, and the other methods have spin only where it found one. Free molecules and solids were relaxed in rev-vdW-DF2 too, in cells and meshes of their own, and each method has one cutoff for them and the slab. Atoms count as bonded within 1.22 times the sum of their covalent radii plus 0.1 Å, and hollows of different stacking aren't told apart. Wavenumbers are with the slab held still, so by the reduced mass the stretch of a bond to one of its atoms is too low, by up to about half where that atom is much the lighter.", "search": "The learned potential PET-MAD relaxed 112 starts, which were made by docking it at random sites. It then tried 64 changes to the lowest. Another learned potential relaxed 144 more starts. DFT relaxed 2 of the proposed structures.", "known_errors": ["Against 9 binding energies of H, O and small molecules on Ru, Rh and Ir, derived from measurements, the mean absolute error was 0.33 eV (29% of the mean size) in rev-vdW-DF2, 0.49 (43%) in r²SCAN+rVV10, 0.33 (29%) in optB88-vdW and 0.29 (25%) in RPBE. In rev-vdW-DF2, all of them were too strong. RPBE's error is mostly that of NH₃ and two alkanes, which it binds too weakly or not at all. In rev-vdW-DF2, 7 differences between them of over 0.2 eV (0.61 on average) were 25% off, and 100% had the right sign. So rev-vdW-DF2 missed our pass mark (0.2 eV and 25%, with differences under 50% off and 85% right in sign). Trends between faces are barely tested. No measured case had a halogen, a precursor or a large ligand, or was on Mo or a compound.", "A random 75 early fragments were searched again, about three times as hard and from another seed. In rev-vdW-DF2 that found a state over 0.1 eV lower (3% of a mean formation energy) in 6 of them, by at most 0.8 eV. The larger ones among them had had about 50 to 65 starts on PET-MAD, where later ones have 112."], "first_starts_that_became_something_else_on_PET-MAD": {"cyclo[C(CH3)CHCH]*": 9}, "formation_energy_eV": {"reaction": "4 CH4(g) → CH3C(CH)CH* + 5.5 H2(g)", "rev-vdW-DF2": 2.7, "r²SCAN+rVV10": 3.06, "optB88-vdW": 2.68, "RPBE": 4.22, "range": "1.54 eV, 49% of their mean size (0.38 eV without RPBE)", "signs": "agree"}, "in_rev-vdW-DF2": {"bonded": "C to 1 Mo and 1 Si (×2)", "bonds_to_the_slab_Å": {"C1–Si(s)": [1.87], "C1–Mo(s)": [2.38], "C4–Si(s)": [1.86], "C4–Mo(s)": [2.43]}, "own_bonds_Å": {"C1–H2": 1.1, "C1–C3": 1.41, "C3–C4": 1.44, "C4–H5": 1.09, "C3–C6": 1.51, "C6–H7": 1.1, "C6–H8": 1.1, "C6–H9": 1.1}, "bader_charge_e": -1.67, "bader_charges_e": {"C1": -0.89, "H2": 0.03, "C3": -0.01, "C4": -0.9, "H5": 0.02, "C6": 0.01, "H7": 0.02, "H8": 0.03, "H9": 0.01}, "work_function_eV": {"clean": 5.07, "with_it": 4.5}, "d_band_centre_of_the_bonded_atoms_when_clean_eV": -0.19, "largest_move_of_a_slab_atom_Å": 0.46, "wavenumbers_cm-1": "115 155 191 266 299 347 368 553 655 669 799 848 903 978 998 1096 1196 1320 1338 1357 1415 1431 2922 2973 3019 3024 3027", "poses_and_their_eV_above_it_on_the_structures_mesh": [["C to 1 Mo and 1 Si (×2)", 0.0], ["C to 2 Si; C to 1 Mo and 1 Si", 0.66]], "structure_Å": "C1 0.00 0.00 0.83; H2 -0.08 0.85 1.52; C3 1.01 -0.92 1.17; C4 1.24 -2.22 0.59; H5 1.91 -2.84 1.19; C6 1.90 -0.58 2.34; H7 1.91 0.50 2.54; H8 1.49 -1.09 3.23; H9 2.93 -0.94 2.21; Mo(s) 0.87 0.96 -1.17; Si(s) -1.62 -0.53 0.05; Mo(s) 2.29 -1.91 -1.58; Si(s) 0.02 -3.14 -0.48"}, "run_times": ["a search for a fragment's poses with the learned potential PET-MAD (69 atoms): 583 s on 16 vCPUs (Intel Xeon).", "relaxations with a learned potential, and not DFT (69 atoms): 11 s on one shared H100.", "rev-vdW-DF2 relaxation of a slab, 3 runs (60 to 69 atoms): 35 to 113 s each on 16 vCPUs (AMD EPYC, Intel Xeon).", "rev-vdW-DF2 single point on a slab, with a search for lower electronic states, 3 runs (60 to 69 atoms): 17 to 258 s each on 16 vCPUs (AMD EPYC).", "r²SCAN+rVV10 single point on a slab, with a search for lower electronic states, 2 runs (60 to 69 atoms): 61 to 153 s each on 16 vCPUs (AMD EPYC, Intel Xeon).", "optB88-vdW single point on a slab, with a search for lower electronic states, 2 runs (60 to 69 atoms): 38 to 101 s each on 16 vCPUs (AMD EPYC, Intel Xeon).", "RPBE single point on a slab, with a search for lower electronic states, 2 runs (60 to 69 atoms): 15 to 34 s each on 16 vCPUs (AMD EPYC, Intel Xeon).", "rev-vdW-DF2 force constants of an adsorbate by finite differences in the DFT code, 2 runs (69 atoms): 182 to 450 s each on 16 vCPUs (AMD EPYC, Intel Xeon)."]}